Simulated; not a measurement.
{"formula": "Ag2SnTe2S", "space_group": "Cmc2_1", "property": "point defect", "of": {"defect": "F on S's site"}, "method": {"name": "HSE06 supercell at one k-point, with the atoms held where r²SCAN+rVV10 left them after a search in PBEsol, and corrected for its size", "program": "VASP 6.6.1, with our DFT code for the band gap and the permittivities, and pydefect 0.10.1 for the correction"}, "notes": ["Charges from +1 to −1 were calculated, in a supercell of 48 atoms whose images lie 10.3 Å apart. There, at one mean-value k-point, away from Γ, VASP relaxed eleven defect structures with PBEsol, and then, with r²SCAN+rVV10, the best at each charge that the defect held. A relaxation stops, often at its first step in the second functional, once it is predicted to gain under 4 meV more in the first or 8 meV in the second, and that gain is counted. One that runs out of steps may have up to 50 meV left. The size correction (after Kumagai and Oba) uses a static permittivity of 12.3 to 13.9 by axis, from our DFT code's perturbation theory with r²SCAN. That functional gives this crystal a direct gap of only 0.28 eV, so the permittivity is a rough one, from a coarse k-mesh that avoids the points of high symmetry.", "Only the nearest neighbours are listed, so longer bonds may be left out.", "The remaining notes are on the crystal's structure and ground state.", "r²SCAN+rVV10 puts Cu's and Ag's filled d levels too high, so such a compound's gap is typically 0.6 to 1.1 eV too narrow, and can close."], "caution": "Some of these results are doubtful; see the notes after them.", "structure": {"cell": {"a": 13.343, "b": 7.507, "c": 7.085}, "sites": [["Ag", "8b", 0.1448, 0.1743, 0], ["Sn", "4a", 0, 0.3425, 0.4975], ["Te", "8b", 0.1694, 0.1762, 0.6142], ["S", "4a", 0, 0.3503, 0.1368]], "relaxed_in": "r²SCAN+rVV10", "starting_structure": "a calculated one from the Alexandria database"}, "values": {"host_band_gap_eV": 0.59, "stable_charges": [0, -1], "transition_levels": [{"charges": "0/-1", "above_valence_band_eV": null, "below_conduction_band_eV": null}]}, "ground_state": {"method": "r²SCAN+rVV10", "program": "our DFT code", "energy_above_hull_meV_per_atom": 72, "magnetic_order": "none"}, "notes_on_the_results": {"notes": ["VASP then ran HSE06 on three of the defect's structures and on the perfect cell, with the atoms held. Those are the states that were stable in r²SCAN or might become so, and the hybrid hasn't tested any other charge. The valence-band top is the perfect cell's highest level, moved by r²SCAN's step from its k-point to the true top, and the gap of 0.6 eV is HSE06's by our DFT code. These values leave out spin–orbit coupling, which narrows the ground state's gap by 0.04 eV.", "A carrier is widely spread in the hybrid. In so small a cell its exchange with itself and the size correction then make its level too deep, so that isn't settled. In our tests such acceptors came out 0.15 to 0.35 eV deeper than measured.", "As the Fermi level rises through the gap, the defect's charge goes from 0 to −1. (0/−1) isn't settled, and came out 0.11 eV above the valence-band top and 0.48 eV below the conduction-band bottom. No positive state was found to be stable in the gap.", "Counting from the valence-band top, the study from r²SCAN+rVV10's energies, in the same gap, has (0/−1) shallow, about 0.066 eV from the valence-band top by a hydrogen-like model. Not all of that study's levels are settled.", "At a charge of 0, with one unpaired electron and 42% of the atoms' spin on two Te, it has 2 Sn at 2.01 to 2.46 Å, where S had 2 Sn at 2.51 to 2.56 Å and 2 Ag at 2.53 Å (of which 2 Ag are now 3.07 to 3.24 Å away), and lies 1.2 Å off the site, and one Sn atom has moved 1.0 Å towards the defect's site. At a charge of −1, it has 2 Sn at 2.01 to 2.41 Å, where S had 2 Sn at 2.51 to 2.56 Å and 2 Ag at 2.53 Å (of which 2 Ag are now 3.19 to 3.22 Å away), and lies 1.3 Å off the site, and one Sn atom has moved 0.9 Å towards the defect's site.", "At a charge of 0 a carrier has a wide orbital, which in so small a cell gains up to 0.09 eV too much by exchange with itself, so it may be bound that much less."], "on_the_method": {"known_error": "Twenty donors' levels were 0.13 eV from measured ones on average, but the eight deeper than 0.1 eV were 0.3 off and the worst 1.2."}}, "run_times": {"this_property": ["Our DFT code, r²SCAN single point, 2 runs (12 atoms): 15 s (36 k-points) and 29 s (120 k-points) on 4 vCPUs (AMD EPYC).", "Our DFT code, r²SCAN single point with band energies (12 atoms, 72 k-points, bands at 85 k-points): 23 s on 16 vCPUs (AMD EPYC).", "Our DFT code, r²SCAN single point with band energies, 2 runs (12 atoms, 72 k-points): 23 s (bands at 4 k-points) and 27 s (bands at 12 k-points) on 4 vCPUs (AMD EPYC).", "Our DFT code, HSE06 single point with band energies, 2 runs (12 atoms, 48 k-points): 3.9 min (bands at 3 k-points) and 4.5 min (bands at 4 k-points) on 16 vCPUs (AMD EPYC).", "Our DFT code, HSE06 single point (12 atoms, 48 k-points): 3.8 min on 16 vCPUs (AMD EPYC).", "Our DFT code, r²SCAN single point with band energies (12 atoms, 64 k-points, bands at 4 k-points): 20 s on 4 vCPUs (AMD EPYC).", "Our DFT code, r²SCAN DFPT permittivity and Born charges with their ground state (12 atoms, 3×3×3 k-mesh): 4.3 min on 16 vCPUs (AMD EPYC).", "Our DFT code, r²SCAN DFPT Γ-point phonons with their ground state (12 atoms, 3×3×3 k-mesh): 34 min on 16 vCPUs (AMD EPYC).", "pydefect, finite-size charge corrections, 11 runs: 2 to 4 s each on 4 vCPUs (AMD EPYC), summing to 32 s.", "Its runs, timed or not, include those on the perfect crystal, and the semilocal search for the defect's structures."]}}